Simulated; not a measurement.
{"formula": "AgSnF5", "space_group": "C2/c", "property": "surface energy and band edges", "of": {"face": "(1 1 0)", "termination": "Ag, with F at 0.82 Å beneath it as cut"}, "method": {"name": "r²SCAN on a slab", "program": "dft"}, "notes": ["The cut parts a slightly buckled plane of atoms, and a face that ends in the whole plane can have very different values.", "The cut breaks 13.6 Ag–F (2.34 to 2.48 Å) bonds per nm², for the two new faces together.", "The slab is bare and stoichiometric. A learned potential (PET-OMat) chose its cut and starting positions, from which r²SCAN relaxed it, with its middle held.", "The values leave out spin–orbit coupling.", "The remaining notes are on the crystal's structure and ground state.", "r²SCAN puts Cu's and Ag's filled d levels too high, so such a compound's gap is typically 1 to 2 eV too narrow, and can close."], "caution": "Some of these results are doubtful; see the notes after them.", "structure": {"cell": {"a": 9.196, "b": 6.722, "c": 8.168, "beta": 113.82}, "sites": [["Ag", "4e", 0, 0.5148, 0.25], ["Sn", "4a", 0, 0, 0], ["F", "4e", 0, 0.9694, 0.25], ["F", "8f", 0.0455, 0.2842, 0.503], ["F", "8f", 0.2248, 0.0607, 0.1089]], "relaxed_in": "r²SCAN", "starting_structure": "a calculated one from the Open Quantum Materials Database", "slab": {"atoms": 42, "thickness_A": 15.8, "surface_cell": {"a": 5.7, "b": 8.17, "gamma": 71.0}}}, "values": {"surface_energy_J_per_m2": null, "ionisation_energy_eV": null, "electron_affinity_eV": null}, "ground_state": {"method": "r²SCAN", "program": "dft", "energy_above_hull_meV_per_atom": 2, "magnetic_order": "none"}, "notes_on_the_results": {"notes": ["More than 3.5 Å below the face, neighbouring atoms move 1.0 Å against each other as the slab relaxes, so it may no longer be a piece of this crystal. So its figures are unreliable, and none is given as a value.", "The remaining notes are on the crystal's structure and ground state.", "The crystal's relaxation moved far from the starting structure."], "on_the_method": {"known_error": "None applies, since it gives no value."}}, "run_times": {"this_property": ["The learned potential PET-OMat, first guess at the structure, which DFT may not use (14 atoms): 24 s on 4 vCPUs (Intel Xeon).", "The learned potential PET-OMat, screening and relaxations of candidate slabs, 3 runs (at most 128 atoms): from 1.9 min (1 face) to 11 min (15 faces) on 16 vCPUs, summing to 15 min.", "r²SCAN relaxation in a fixed cell, 8 runs (cell with vacuum): from 19 s (28 atoms, 6 k-points, 5 steps) to 2.2 min (84 atoms, 3 k-points, 8 steps) on 16 vCPUs (Intel Xeon), summing to 8.2 min.", "r²SCAN single point, 9 runs (cell with vacuum): from 11 s (28 atoms, 12 k-points) to 71 s (126 atoms, 6 k-points) on 16 vCPUs (Intel Xeon), summing to 4.7 min.", "r²SCAN single point, 5 runs: from 11 s (14 atoms, 54 k-points) to 74 s (28 atoms, 6 k-points, cell with vacuum) on 4 vCPUs (Intel Xeon), summing to 2.5 min.", "r²SCAN single point with band energies, 4 runs (cell with vacuum): from 46 s (42 atoms, 12 k-points, bands at 29 k-points) to 3.8 min (126 atoms, 6 k-points, bands at 14 k-points) on 16 vCPUs (Intel Xeon), summing to 6.6 min.", "r²SCAN single point with band energies, 2 runs (14 atoms, bands at 1 k-point): 11 s (45 k-points) and 14 s (48 k-points) on 4 vCPUs (Intel Xeon).", "HSE06 single point, 4 runs: from 25 s (14 atoms, 48 k-points) to 2.6 min (84 atoms, 2 k-points, cell with vacuum) on 16 vCPUs (Intel Xeon), summing to 5.0 min.", "Together these used 11 vCPU-hours.", "These runs were for 4 cuts of its faces together."]}}